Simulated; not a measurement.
{"formula": "Bi4Cu4S9", "space_group": "Pnma", "property": "point defect", "of": {"defect": "F on S's site", "site": ["S", "4c", 0.0303, 0.25, 0.8842]}, "method": {"name": "r²SCAN supercell at one k-point, searched from several starting structures in PBEsol, corrected for its size, and set against HSE06's band edges", "program": "VASP 6.6.1, with our DFT code for the band edges and the permittivity, and pydefect 0.10.1 for the correction"}, "notes": ["Only the nearest neighbours are listed, so longer bonds may be left out.", "The remaining notes are on the crystal's structure and ground state.", "The ground state's band edges weren't searched for again with spin–orbit coupling, so its gap with that may be too wide. The ground state's two gaps alone don't show whether spin–orbit coupling has inverted the bands.", "r²SCAN puts Cu's and Ag's filled d levels too high, so such a compound's gap is typically 0.6 to 1.1 eV too narrow, and can close.", "With spin–orbit coupling a gap in r²SCAN is usually too narrow, unless the bands are inverted, so it needn't be nearer the real one than the gap without."], "caution": "The crystal's structure or ground state is in some doubt; see the notes after the results.", "values": {"host_band_gap_eV": 1.55, "stable_charges": [1, -1], "transition_levels": [{"charges": "+1/-1", "above_valence_band_eV": 1.1, "below_conduction_band_eV": 0.45}], "formation_energy_with_fermi_level_at_valence_band_top_eV": {"+1": -0.16, "-1": 2.03}, "formation_energy_with_fermi_level_in_mid_gap_eV": 0.61, "growth_for_these_energies": {"favours_the_defect": "most", "chemical_potentials_from_elements_at_0_K_eV": {"F": -3.34, "S": -0.42}, "in_equilibrium_with": ["the phases into which the crystal would decompose, in its place", "solid Bi₂S₃ from the Materials Project", "solid Cu₃S₂ (structure by analogy)", "solid CuS from our own calculations", "solid BiF₃ from the Materials Project"]}}, "structure": {"cell": {"a": 31.896, "b": 3.924, "c": 11.616}, "sites": [["Bi", "4c", 0.0275, 0.25, 0.1302], ["Bi", "4c", 0.2205, 0.25, 0.8524], ["Bi", "4c", 0.3918, 0.25, 0.2644], ["Bi", "4c", 0.4097, 0.25, 0.896], ["Cu", "4c", 0.0153, 0.25, 0.5816], ["Cu", "4c", 0.1362, 0.25, 0.1122], ["Cu", "4c", 0.1947, 0.25, 0.5657], ["Cu", "4c", 0.3053, 0.25, 0.6575], ["S", "4c", 0.0203, 0.25, 0.3691], ["S", "4c", 0.0303, 0.25, 0.8842], ["S", "4c", 0.0857, 0.25, 0.6089], ["S", "4c", 0.1435, 0.25, 0.9195], ["S", "4c", 0.154, 0.25, 0.4027], ["S", "4c", 0.1899, 0.25, 0.2473], ["S", "4c", 0.2628, 0.25, 0.5068], ["S", "4c", 0.3165, 0.25, 0.1733], ["S", "4c", 0.4023, 0.25, 0.6683]], "relaxed_in": "r²SCAN", "starting_structure": "a measured one from the Crystallography Open Database"}, "ground_state": {"method": "r²SCAN", "program": "our DFT code", "energy_above_hull_meV_per_atom": 17, "magnetic_order": "none"}, "notes_on_the_results": {"notes": ["Charges from +1 to −1 were calculated, in a supercell of 204 atoms whose images lie 11.6 Å apart. There, at one mean-value k-point, away from Γ, VASP relaxed 14 defect structures with PBEsol, and then, with r²SCAN, the best at each charge that the defect held. A relaxation stops, often at its first step in the second functional, once it is predicted to gain under 4 meV more in the first or 8 meV in the second, and that gain is counted. One that runs out of steps may have up to 50 meV left. The size correction (after Kumagai and Oba) uses a static permittivity of 22 to 103 by axis. Of three sites it is on the one that is lowest at a charge of +1, by 0.32 and 1.18 eV in PBEsol. Its other charges were started only there, and on another site its levels may differ. Of the nine sites that S has, only three were calculated.", "Aligned by the mean electrostatic potential, HSE06's valence-band top lies 0.62 eV below r²SCAN's, and its conduction-band bottom 0.01 eV below r²SCAN's, whose gap is 0.94 eV with the supercell's settings. These values leave out spin–orbit coupling, which narrows the ground state's gap by 0.48 eV. Unless it is said below, a deep level stays put while those edges move, so its depth changes by that edge's shift.", "The level (+1/−1) takes more than one electron at once (negative U), and there the charge 0 lies 0.17 eV higher with its electron self-trapped (and its self-interaction taken out).", "At a charge of +1, it has 3 Bi at 2.44 to 2.76 Å, where S had 3 Bi at 2.70 to 2.86 Å, and lies 0.6 Å off the site. At a charge of −1, it has 3 Bi at 2.26 to 2.93 Å, where S had 3 Bi at 2.70 to 2.86 Å (of which 1 Bi is now 3.85 Å away), and lies 1.4 Å off the site.", "These energies put the crystal 17 meV per atom above its competing phases of other formulas, which is within the functional's error, so it is taken as level with them, which narrows the chemical potentials' range or fixes them.", "The following capture's numbers are only for information, and aren't settled, since one of its two states is never stable. At a charge of 0 the defect can capture a hole from the valence-band top, which frees 1.27 eV. The atoms then move, by 6.6 amu^½ Å in mass-weighted distance, and give 0.56 eV to phonons, so the emission peaks at 0.71 eV. Of that relaxation, 0.05 eV is the correction for the cell's size, mostly for the ions' polarisation beyond it. The motion and its forces are only those within the cell. By the forces that set off that motion, the phonons' mean energy is 15 meV, and so the Huang–Rhys factor is 38. That makes the band 0.21 eV wide at half its height in the cold, and 0.40 eV at 300 K. The two states' parabolas cross 0.23 eV up, which is the classical barrier to capture without light. Any error in HSE06's gap passes into these energies. This capture is at the level (+1/0), 1.27 eV above the valence-band top and 0.28 eV below the conduction-band bottom. That isn't among the levels above, since the state at a charge of 0 misses being stable by 0.17 eV where it comes nearest. In that state the electron traps itself. 42% of its orbital is on one Bi, with 8% on one S nearby. The Bi's bond to F, of 2.44 Å, lengthens by 0.56 Å, and its 5 bonds to S, of 2.71 to 2.97 Å, change by between −0.03 and +0.33 Å. The Bi moves 0.18 Å relative to those neighbours.", "With the Fermi level at the valence-band top, the formation energy is 1.10 eV at a charge of 0. By these runs that charge is never stable.", "F₂ is taken as no richer than at 1000 K and 1 bar, and all else is at 0 K. With the Fermi level less than 0.16 eV above the valence-band top its energy is below zero, so it would form until it had pushed the Fermi level back.", "The remaining notes are on the crystal's structure and ground state.", "Learned potentials relaxed some other structures of this formula and put them higher, and DFT didn't calculate them, so one may still be lower."], "on_the_method": {"known_error": "Twenty donors' levels were 0.15 eV from measured ones on average, but the seven deeper than 0.1 eV were 0.4 off and the worst 1.4; formation energies were 0.5 eV off for Schottky and Frenkel pairs, nearly all in halides, and a like calculation of neutral oxygen vacancies was 0.8 eV off."}}, "run_times": {"this_property": ["Our DFT code, r²SCAN single point (68 atoms, 10 k-points): 23 s on 16 vCPUs (AMD EPYC).", "Our DFT code, HSE06 single point with band energies (68 atoms, 6 k-points, bands at 3 k-points): 16 min on 32 vCPUs (Intel Xeon).", "Our DFT code, r²SCAN single point with band energies (68 atoms, 16 k-points, bands at 4 k-points): 26 s on 16 vCPUs (AMD EPYC).", "Our DFT code, r²SCAN DFPT Γ-point phonons, permittivity and Born charges with their ground state (68 atoms, 20 k-points, 88-point k-mesh for the density and further k-points of its own for the field's response): 23 min on 32 vCPUs (AMD EPYC).", "pydefect, finite-size charge corrections, 34 runs: 3 to 36 s each on 4 vCPUs, summing to 5.8 min.", "Its runs, timed or not, include those on the perfect crystal, and any on an element, but not those behind its hull of competing phases."]}}